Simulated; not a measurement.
{"formula": "Ir5Zn2SiB2", "space_group": "P4/mbm", "property": "orbital make-up of the electronic states", "method": {"name": "r²SCAN, with Löwdin's projections of the states", "program": "our DFT code", "known_error": "In our tests on 61 crystals, our DFT code and VASP agreed within 0.05 eV on a centre and 1 point on a share nine times in ten, but another choice of orbitals often changes a share by 10 to 60% of itself, and typically moves a centre by 0.1 eV, or by 0.3 for an early metal's d and 0.7 for a metal's p."}, "notes": ["Our DFT code projects the states on free atoms' orbitals, made orthogonal by Löwdin's method, and our own script averages over energy, so counts and shares are approximate.", "A shell's centre is the mean energy of the middle 80% of its filled states, over all its element's atoms, and its marks are the means around their 10% and 90% points. Its count includes its share of the bonds, so a formally empty shell has one too.", "In our tests against measurement (in arXiv:1505.05245 and arXiv:2007.11150), r²SCAN put the d states of Zn and Cd 1.6 to 3.2 eV too high.", "Energies are from the Fermi level, and states are counted down to −12 eV, or −17 for Zn 3d, Si 3p and B 2p. A shell may have gaps between its marks, so its centre is a mean and needn't be a level. Weight in a distant band can pull a mark far out, and the centre too.", "Densities of states are of both spins, and are converged to about 5%, except beside narrow peaks and in dips. Those at the Fermi level are averaged over about 0.1 eV, so beside a steep edge they take in its tail.", "The rest of the states lies in shells that aren't named, such as most elements' outer s, or in no orbital, as between the atoms. Most metals' empty p shells aren't projected on, so their neighbours' counts and shares take in part of that weight.", "These states are calculated without spin–orbit coupling, which would split Ir 5d."], "structure": {"cell": {"a": 9.312, "c": 2.857}, "sites": [["Ir", "2c", 0, 0.5, 0.5], ["Ir", "8j", 0.0794, 0.2053, 0.5], ["Zn", "4g", 0.1739, 0.6739, 0], ["Si", "2a", 0, 0, 0], ["B", "4g", 0.3729, 0.8729, 0]], "relaxed_in": "r²SCAN", "starting_structure": "a calculated one from the Alexandria database"}, "values": {"filled_shells": {"Ir 5d": {"electrons_per_atom": 8.1, "centre_eV": -3.84, "lower_mark_eV": -7.4, "upper_mark_eV": -1.4}, "Zn 3d": {"electrons_per_atom": 10.0, "centre_eV": -7.67, "lower_mark_eV": -8.2, "upper_mark_eV": -6.7}, "Si 3p": {"electrons_per_atom": 2.8, "centre_eV": -5.69, "lower_mark_eV": -9.4, "upper_mark_eV": -1.9}, "B 2p": {"electrons_per_atom": 2.6, "centre_eV": -5.94, "lower_mark_eV": -8.9, "upper_mark_eV": -2.1}}, "states_at_the_fermi_level_per_eV_per_atom": 0.12, "mean_states_per_eV_per_atom_in_ranges_from_the_fermi_level": {"−1.5 to 0 eV": 0.4, "−0.3 to 0 eV": 0.13, "0 to 0.3 eV": 0.12, "0 to 1.5 eV": 0.33}, "shares_at_the_fermi_level_percent": {"Ir 5d": 60, "B 2p": 10, "Si 3p": 5, "Zn 3d": 1, "the rest": 25}, "states_at_the_fermi_level_per_eV_per_atom_of_its_element": {"Ir 5d": 0.14, "Zn 3d": 0.005, "Si 3p": 0.054, "B 2p": 0.056}}, "ground_state": {"method": "r²SCAN", "program": "our DFT code", "energy_above_hull_meV_per_atom": 18, "magnetic_order": "none"}, "notes_on_the_results": {"notes": ["Within 1.5 eV of the Fermi level the density of states, per eV and atom and averaged over about 0.1 eV, is highest (0.82) at −1.40 eV. Within 1.5 eV of the Fermi level it is lowest (0.12) at the Fermi level."]}, "run_times": {"this_property": ["Our DFT code, r²SCAN single point with density of states (20 atoms, 192 k-points, 1,127-point k-mesh for the density of states): 54 s on 16 vCPUs (Intel Xeon)."]}}